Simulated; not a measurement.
{"formula": "MnNi7Bi2As2", "space_group": "I4/mmm", "property": "orbital make-up of the electronic states", "method": {"name": "r²SCAN, with Löwdin's projections of the states", "program": "our DFT code", "known_error": "In our tests on 61 crystals, our DFT code and VASP agreed within 0.05 eV on a centre and 1 point on a share nine times in ten, but another choice of orbitals often changes a share by 10 to 60% of itself, and typically moves a centre by 0.1 eV, or by 0.3 for an early metal's d and 0.7 for a metal's p."}, "notes": ["Our DFT code projects the states on free atoms' orbitals, made orthogonal by Löwdin's method, and our own script averages over energy, so counts and shares are approximate.", "A shell's centre is the mean energy of the middle 80% of its filled states, over all its element's atoms, and its marks are the means around their 10% and 90% points. Its count includes its share of the bonds, so a formally empty shell has one too.", "Energies are from the Fermi level, and states are counted down to −12 eV, or −17 for Bi 6s, Bi 6p, As 4s and As 4p. A shell may have gaps between its marks, so its centre is a mean and needn't be a level. Weight in a distant band can pull a mark far out, and the centre too.", "Densities of states are of both spins, and are converged to about 5%, except beside narrow peaks and in dips. Those at the Fermi level are averaged over about 0.1 eV, so beside a steep edge they take in its tail.", "The rest of the states lies in shells that aren't named, such as most elements' outer s, or in no orbital, as between the atoms. Most metals' empty p shells aren't projected on, so their neighbours' counts and shares take in part of that weight.", "These states are calculated without spin–orbit coupling, which would split Bi 6p.", "The remaining notes are on the crystal's structure and ground state.", "r²SCAN can give a metal moments that are too large, or that the real one lacks, and can choose the wrong order."], "structure": {"cell": {"a": 3.664, "c": 28.193}, "sites": [["Mn", "2a", 0, 0, 0], ["Ni", "2b", 0, 0, 0.5], ["Ni", "4e", 0, 0, 0.3073], ["Ni", "8g", 0, 0.5, 0.0615], ["Bi", "4e", 0, 0, 0.2092], ["As", "4e", 0, 0, 0.3887]], "relaxed_in": "r²SCAN", "starting_structure": "a calculated one from the Alexandria database"}, "values": {"filled_shells": {"Mn 3d": {"electrons_per_atom": 5.6, "centre_eV": -2.7, "lower_mark_eV": -4.3, "upper_mark_eV": -0.7}, "Ni 3d": {"electrons_per_atom": 8.9, "centre_eV": -1.97, "lower_mark_eV": -3.7, "upper_mark_eV": -0.7}, "Bi 6s": {"electrons_per_atom": 1.8, "centre_eV": -11.19, "lower_mark_eV": -13.0, "upper_mark_eV": -6.0}, "Bi 6p": {"electrons_per_atom": 3.2, "centre_eV": -3.51, "lower_mark_eV": -6.9, "upper_mark_eV": -0.9}, "As 4s": {"electrons_per_atom": 1.7, "centre_eV": -11.5, "lower_mark_eV": -12.4, "upper_mark_eV": -6.0}, "As 4p": {"electrons_per_atom": 3.7, "centre_eV": -3.86, "lower_mark_eV": -5.8, "upper_mark_eV": -1.1}}, "states_at_the_fermi_level_per_eV_per_atom": 0.5, "mean_states_per_eV_per_atom_in_ranges_from_the_fermi_level": {"−1.5 to 0 eV": 1.37, "−0.3 to 0 eV": 0.68, "0 to 0.3 eV": 0.46, "0 to 1.5 eV": 0.47}, "shares_at_the_fermi_level_percent": {"Ni 3d": 58, "Bi 6p": 14, "As 4p": 12, "Mn 3d": 4, "Bi 6s": 2, "As 4s": 1, "the rest": 9}, "states_at_the_fermi_level_per_eV_per_atom_of_its_element": {"Mn 3d": 0.27, "Ni 3d": 0.5, "Bi 6s": 0.056, "Bi 6p": 0.41, "As 4s": 0.028, "As 4p": 0.35}}, "ground_state": {"method": "r²SCAN", "program": "our DFT code", "energy_above_hull_meV_per_atom": 96, "magnetic_order": "ferromagnetic"}, "notes_on_the_results": {"notes": ["Within 1.5 eV of the Fermi level the density of states, per eV and atom and averaged over about 0.1 eV, is highest (2.48) at the lower end of that range. Within 1.5 eV of the Fermi level it is lowest (0.43) at +0.70 eV."]}, "run_times": {"this_property": ["Our DFT code, r²SCAN single point with density of states (12 atoms, 10×10×10 k-mesh, 18×18×18 k-mesh for the density of states, spin-polarised): 3.5 min on 16 vCPUs (Intel Xeon)."]}}